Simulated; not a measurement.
{"formula": "Sr2Pt3GaSi4", "space_group": "P-4m2", "property": "plasma frequency and Fermi velocity", "method": {"name": "r²SCAN", "program": "The DFT code and BoltzTraP2 26.3.1", "known_error": "In our tests on 28 metals, its plasma frequencies missed the measured ones by 13% in the median and were mostly too high, most of all in the magnets Fe and FeSn, at 1.7 and 2.6 times the measured."}, "notes": ["BoltzTraP2 interpolated the bands from 276 irreducible k-points. The sums over the Fermi surface are at 300 K, without spin–orbit coupling. The plasma frequency is Drude's, unscreened. All electrons are taken to have one mean free path λ, which isn't calculated. Correlations that make electrons heavier are left out."], "values": {"plasma_frequency_eV": 5.13, "rms_fermi_velocity_1e5_m_per_s": 7.48, "resistivity_times_mean_free_path_1e-16_ohm_m2": 14.3, "lowest_plasma_frequency_eV": 3.23, "highest_plasma_frequency_eV": 5.86, "resistivity_times_mean_free_path_along_best_axis_1e-16_ohm_m2": 11.2, "resistivity_times_mean_free_path_along_worst_axis_1e-16_ohm_m2": 32.1}, "structure": {"cell": {"a": 4.271, "c": 10.139}, "sites": [["Sr", "2g", 0, 0.5, 0.2524], ["Pt", "1a", 0, 0, 0], ["Pt", "2g", 0, 0.5, 0.6188], ["Ga", "1b", 0.5, 0.5, 0], ["Si", "1c", 0.5, 0.5, 0.5], ["Si", "1d", 0, 0, 0.5], ["Si", "2g", 0, 0.5, 0.8617]], "relaxed_in": "r²SCAN", "starting_structure": "a calculated one from the Alexandria database"}, "ground_state": {"method": "r²SCAN", "program": "dft", "energy_above_hull_meV_per_atom": 12, "magnetic_order": "none"}, "notes_on_the_results": {"notes": ["The plasma frequency is 5.86 eV in the ab plane and 3.23 along c, with a root mean square of 5.13. On their own k-mesh, these sums have 0.33 states per eV and atom at the Fermi level.", "The resistivity times λ is 11.2 × 10⁻¹⁶ Ω m² in the ab plane and 32.1 along c, with a harmonic mean of 14.3."]}, "run_times": {"this_property": ["r²SCAN single point with band energies (10 atoms, 256 k-points, bands at 50 k-points): 24 s on 4 vCPUs (AMD EPYC).", "r²SCAN single point with band energies, 4 runs (10 atoms, 256 k-points): from 15 s (bands at 126 k-points) to 18 s (bands at 320 k-points) on 16 vCPUs (AMD EPYC), summing to 66 s.", "BoltzTraP2, band interpolation and Boltzmann transport, 3 runs (10 atoms): from 6 s (5 bands, 50 irreducible k-points) to 8 s (6 bands, 126 irreducible k-points) on 4 vCPUs (AMD EPYC), summing to 21 s.", "Together these used 21 vCPU-minutes."]}}